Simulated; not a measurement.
{"formula": "PbNi2F9", "space_group": "C2", "property": "band gap", "method": {"name": "HSE06, without phonons or spin–orbit coupling, but for the values that name the coupling", "program": "dft", "known_error": "In our tests on 44 magnetic insulators of 3d metals, HSE06 missed the measured gap, mostly an edge of absorption, by 0.7 eV on average, and was usually too wide."}, "notes": ["Whether the gap is direct is judged in the zone of the magnetic cell, which is twice as large as the crystal's primitive cell and folds its bands.", "HSE06 can hold up moments and open a false gap in a compound that is really a metal, as many with one d electron or a mixed valence are.", "That is with the moments along c, and is only an estimate, since a magnet's band edges may be other states in the two methods.", "The remaining notes are on the crystal's structure and ground state.", "r²SCAN+U can choose the wrong magnetic order, or give one to a crystal that really has none.", "With a U, an order of the d orbitals can distort a crystal far more than it really does."], "caution": "The crystal's structure or ground state is in some doubt; see the notes after the results.", "values": {"band_gap_eV": 1.34, "gap_type": "direct", "least_direct_gap_eV": 1.34, "band_gap_with_spin_orbit_eV": 1.33, "sizes_of_the_largest_moments_within_atomic_spheres_μB": {"Ni": 1.68}}, "structure": {"cell": {"a": 16.638, "b": 4.887, "c": 8.644, "beta": 120.85}, "sites": [["Pb", "4c", 0.2479, 0, 0.2463], ["Ni", "4c", 0.0717, 0.0066, 0.7388], ["Ni", "4c", 0.0738, 0.5092, 0.2403], ["F", "2a", 0, 0.6469, 0], ["F", "2b", 0, 0.1436, 0.5], ["F", "4c", 0.0038, 0.6773, 0.3196], ["F", "4c", 0.0047, 0.202, 0.1864], ["F", "4c", 0.1522, 0.8166, 0.3107], ["F", "4c", 0.1542, 0.8634, 0.9886], ["F", "4c", 0.1552, 0.3381, 0.1749], ["F", "4c", 0.1615, 0.3203, 0.8232], ["F", "4c", 0.1627, 0.8337, 0.6806], ["F", "4c", 0.1662, 0.3597, 0.4935]], "relaxed_in": "r²SCAN+U (U = 2.4 eV on Ni)", "starting_structure": "a calculated one, made by putting other elements into a structure from the Materials Project or the Crystallography Open Database and relaxing it with the learned potential PET-OMat"}, "ground_state": {"method": "r²SCAN+U", "program": "dft", "energy_above_hull_meV_per_atom": 59, "band_gap_eV": 0.3, "band_gap_with_spin_orbit_eV": 0.29, "magnetic_order": "antiferromagnetic"}, "notes_on_the_results": {"notes": ["The gap with spin–orbit coupling is HSE06's, less the 0.01 eV that the coupling takes from the gap in r²SCAN+U on this structure.", "The coupling changes the ground state's gap by at most a third, and on average narrows its direct gaps by under a third of the least one, so the bands are taken not to be inverted by it.", "The remaining notes are on the crystal's structure and ground state.", "The crystal's relaxation began in space group P321 with 12 atoms in the primitive cell, and didn't keep that symmetry.", "Against the structure on which the magnetic orders were first compared, the lowest one's relaxation strains the crystal by up to 1.5% and shifts atoms by up to 0.12 Å.", "The ground state's band edges weren't searched for again with spin–orbit coupling, so its gap with that may be too wide."]}, "run_times": {"this_property": ["HSE06 single point with band energies, 2 runs (48 atoms, 15 k-points, spin-polarised): 4.3 min (bands at 14 k-points) and 5.3 min (bands at 6 k-points) on 32 vCPUs (Intel Xeon)."]}}